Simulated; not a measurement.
{"formula": "BaSr2Zn", "space_group": "P4mm", "property": "Bader charges", "method": {"name": "r²SCAN, with Bader's analysis of the density", "program": "our DFT code", "known_error": "In our tests on over 100 crystals, our DFT code's and VASP's mean charges of an element differed by 0.01 e in the median, and by about 0.3 e at most, in perchlorates, where our DFT code's match a calculation with all the electrons."}, "notes": ["Sites are numbered by element in the order of the structure's list, and are given only where an element's atoms differ by 0.05 e or more.", "A Bader charge is not an oxidation state: in a salt it's usually smaller, and in an alloy it also counts how the atoms share the space.", "Our own script averages the atoms' charges, and gives any maximum of the density on a bond between two like atoms of a non-metal or metalloid to those atoms.", "Electrons between the atoms, as in an electride, count as an atom's unless the density has a maximum there."], "structure": {"cell": {"a": 4.086, "c": 10.624}, "sites": [["Ba", "1a", 0, 0, 0], ["Sr", "1a", 0, 0, 0.3558], ["Sr", "1b", 0.5, 0.5, 0.6653], ["Zn", "1b", 0.5, 0.5, 0.1894]], "relaxed_in": "r²SCAN", "starting_structure": "a calculated one from the Alexandria database"}, "values": {"mean_charges_e": {"Ba": 0.82, "Sr": 0.41, "Zn": -1.63}, "charges_of_unlike_sites_e": {"Sr1": 1.0, "Sr2": -0.19}, "mean_basin_volumes_Å3": {"Ba": 39.3, "Sr": 45.7, "Zn": 46.7}}, "ground_state": {"method": "r²SCAN", "program": "our DFT code", "energy_above_hull_meV_per_atom": 18, "magnetic_order": "none"}, "repeats": [{"of": "Bader's analysis", "report": ["The program critic2 divided VASP's r²SCAN density of our DFT code's structure among the atoms by Bader's method.", "Bader charges, in e, as each element's mean: Ba +0.81, Sr +0.40 and Zn −1.61.", "Where an element's atoms differ, their charges by site are: Sr1 +0.99 and Sr2 −0.18."]}], "run_times": {"this_property": ["Our DFT code, r²SCAN single point with Bader charges (4 atoms, 1,280 k-points): 25 s on 4 vCPUs (AMD EPYC)."]}}